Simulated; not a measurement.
{"formula": "K2UI4Br2", "space_group": "C2/m", "property": "magnetic ordering temperature, exchange couplings and magnons", "method": {"name": "r²SCAN+U (U = 1 eV on uranium) fit to collinear orders' energies, with a classical Monte Carlo", "program": "The DFT code and UppASD 6.0.2", "known_error": "Our tests had too few crystals with such spins to give its error."}, "notes": ["These values belong to the calculated collinear order, which may well not be the real one, and another order would have others.", "The couplings are from the energies of collinear orders, with the relaxed crystal held. 14 runs were made, in cells of up to 36 atoms. The k-meshes have 8 to 18 points.", "The Curie–Weiss temperature is much rougher than an ordering temperature, and can have the wrong sign where couplings compete.", "With the same couplings, quantum spins S would have mean-field and Curie–Weiss temperatures (S + 1)/S times as large as these classical ones.", "With a U the couplings and magnons may still be too strong. Classical spins order too low, which can hide that in the temperature.", "The remaining notes are on the crystal's structure and ground state.", "The ground state's moments on uranium are the spins alone, without the orbital moments that spin–orbit coupling brings. The real moments on uranium, and their order, may be quite different, or they may vanish.", "In our tests on UO₂, CeO₂ and CeF₃, the gap in r²SCAN+U was about 1 to 3 eV too narrow (against the measured gaps in Chen and Kaltsoyannis, J. Phys. Chem. C 126, 11426, 2022; Lukens et al., Chemical Science, 2023; and Itoh et al., Journal of Luminescence, 2009).", "With spin–orbit coupling a gap in r²SCAN+U is usually too narrow, so it needn't be nearer the real one than the gap without.", "r²SCAN+U can choose the wrong magnetic order, or give one to a crystal that really has none."], "caution": "Some of these results are doubtful; see the notes after them.", "values": {"neel_temperature_K": null}, "structure": {"cell": {"a": 13.666, "b": 8.374, "c": 8.329, "beta": 125.7}, "sites": [["K", "4i", 0.2403, 0, 0.7403], ["U", "2a", 0, 0, 0], ["I", "8j", 0.0497, 0.2525, 0.3003], ["Br", "4i", 0.24, 0, 0.1402]], "relaxed_in": "r²SCAN+U (U = 1 eV on uranium)", "starting_structure": "a calculated one, made by putting other elements into a structure from the Materials Project or the Crystallography Open Database and relaxing it with the learned potential PET-OMat"}, "ground_state": {"method": "r²SCAN+U", "program": "dft", "energy_above_hull_meV_per_atom": 22, "magnetic_order": "antiferromagnetic", "kind_of_order_is_decided_in_this_method": false}, "notes_on_the_results": {"notes": ["Because of the f moments of U, none of the figures below is given as a value.", "They are fitted to E = −Σ J e·e over pairs of unit vectors, so a positive J favours parallel spins. There are 4 couplings, out to 8.4 Å, which take in those of longer bonds. Of the couplings, 1 is too small to tell from none, and taken as none. The fit misses the energies by 0.00 meV per spin, where those energies span 0.41 meV per spin. The spins are U 2.0 μB, by the orders' net moments. Spin–orbit coupling is left out, and the functional describes the f moments of U badly, so what follows may be far from the truth.", "The chief couplings in meV, each with the first atom's number of such neighbours and how their spins lie: U–U −0.02 (4 at 8.01 Å, half opposed), −0.02 (2 at 8.33 Å, opposed), −0.17 (2 at 8.37 Å, opposed).", "All of one atom's couplings add up to: U +0.36 meV. In such a sum each counts as positive where it favours this order. In the model, parallel spins lie 0.41 meV per spin above this order, with the structure held.", "Cooled in UppASD, the model ends in a spiral or canted state, under 0.01 meV per spin below this order. That gain is 0.7% of the cooled state's energy. In that state the U–U pairs at 8.01 Å that are parallel in this order have a mean cosine of +0.17, and the U–U pairs at 8.01 Å that are opposed in this order have a mean cosine of −0.34. The gain is under twice what the fit misses its own energies by, so it doesn't show which state is really lower.", "In a classical Monte Carlo (UppASD) the cooled state orders at 0.41 K, against 1.4 K in mean field. That state isn't the collinear order that was calculated. In one direction the order has next to no stiffness, so the Monte Carlo's figure depends much on the shape of the sample that was simulated, and isn't given as a value. The Curie–Weiss temperature is −1.8 K for these classical spins.", "The remaining notes are on the crystal's structure and ground state.", "Started from a learned potential's guess instead, DFT relaxes the crystal into another form, with space group P-1 and 42.92 Å³ per atom, which is 14 meV per atom lower, and which the energy above the hull doesn't count.", "The magnetic order is undecided, since the lowest states are too close to rank with confidence. The spins lie 8.0 Å or more apart and hardly couple, so they would be paramagnetic at all but the lowest temperatures.", "The gap depends on the order: in r²SCAN+U and on the same k-points, another state, with a net moment of 2.0 μB per formula unit, has a gap that is 0.14 eV narrower."]}, "run_times": {"this_property": ["r²SCAN+U single point, 10 runs (spin-polarised): from 47 s (18 atoms, 12 k-points) to 3.4 min (36 atoms, 8 k-points) on 16 vCPUs (Intel Xeon), summing to 17 min.", "r²SCAN+U single point, 4 runs (18 atoms, 15 k-points, spin-polarised): 2.3 to 3.7 min each on 4 vCPUs (Intel Xeon), summing to 12 min.", "UppASD, classical Heisenberg Monte Carlo temperature scan with the model's ground state and spin waves (2 spins and 8 couplings per cell, supercells of some thousands of spins): 17 s on 16 vCPUs (AMD EPYC).", "Together these used 5.4 vCPU-hours."]}}